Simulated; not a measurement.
{"formula": "BaAg2SiTe3S", "space_group": "Cm", "property": "Seebeck coefficient against doping and temperature", "of": {"carriers": "electrons"}, "method": {"name": "Boltzmann equation at a constant relaxation time, on HSE06's bands with spin–orbit coupling, as our own script fitted them to its levels and r²SCAN's", "program": "The DFT code and BoltzTraP2 26.3.1", "known_error": "In our tests on 16 doped crystals with gaps under 1 eV in r²SCAN, it missed 66 measured coefficients by 20 μV/K in the median, and nine in ten by under 70."}, "notes": ["Each mass is that of one parabolic band with as many electrons and the same conductivity or Seebeck coefficient.", "The values without an axis are for grains of all orientations side by side. In so low a symmetry the axes are the conductivity's principal ones, which are found anew at each doping and temperature.", "While one sign of carrier conducts, the coefficient depends on how the relaxation time changes with energy, and not on its length. The second set of values has scattering in proportion to the density of states, which in doped crystals missed measurements by more, nearly always falling short, and sometimes had the wrong sign.", "Doping only moves the Fermi level in the static crystal's bands, which is crude at 10²¹ per cm³. Phonon drag and polarons are left out, and whether the crystal can be so doped or so heated isn't calculated.", "The remaining notes are on the crystal's structure and ground state.", "r²SCAN+rVV10 puts Cu's and Ag's filled d levels too high, so such a compound's gap is typically 0.6 to 1.1 eV too narrow, and can close."], "values": {"net_doping_per_cm3": [1e+18, 1e+19, 1e+20, 1e+21], "seebeck_coefficient_microvolt_per_K": {"300 K": [-394, -206, -77, -26], "600 K": [-501, -307, -145, -53], "900 K": [-573, -377, -200, -75]}, "seebeck_coefficient_with_scattering_by_density_of_states_microvolt_per_K": {"300 K": [-346, -159, -38, -4], "600 K": [-433, -239, -76, -3], "900 K": [-488, -292, -114, -5]}, "seebeck_coefficient_by_axis_microvolt_per_K": {"best conducting": {"300 K": [-394, -204, -75, -28], "600 K": [-498, -304, -145, -56], "900 K": [-573, -378, -203, -79]}, "second": {"300 K": [-397, -208, -81, -27], "600 K": [-509, -315, -154, -52], "900 K": [-584, -388, -211, -73]}, "third": {"300 K": [-393, -205, -74, -22], "600 K": [-497, -302, -132, -47], "900 K": [-557, -361, -178, -69]}}, "conductivity_over_relaxation_time_1e18_per_ohm_m_s": {"300 K": [0.061, 0.61, 5.9, 46], "600 K": [0.06, 0.59, 5.8, 44], "900 K": [0.057, 0.57, 5.5, 41]}, "conductivity_over_relaxation_time_by_axis_1e18_per_ohm_m_s": {"best conducting": {"300 K": [0.071, 0.71, 6.8, 59], "600 K": [0.068, 0.68, 6.6, 56], "900 K": [0.065, 0.64, 6.3, 51]}, "second": {"300 K": [0.062, 0.62, 6.3, 57], "600 K": [0.062, 0.62, 6.4, 53], "900 K": [0.062, 0.62, 6.2, 48]}, "third": {"300 K": [0.05, 0.49, 4.8, 23], "600 K": [0.048, 0.48, 4.5, 23], "900 K": [0.044, 0.43, 4.0, 22]}}, "undoped_seebeck_coefficient_microvolt_per_K": {"600 K": -1, "900 K": -33}, "undoped_seebeck_coefficient_with_scattering_by_density_of_states_microvolt_per_K": {"600 K": 105, "900 K": 75}, "undoped_seebeck_coefficient_by_axis_microvolt_per_K": {"best conducting": {"600 K": 95, "900 K": 7}, "second": {"600 K": -56, "900 K": -46}, "third": {"600 K": -65, "900 K": -73}}, "undoped_conductivity_over_relaxation_time_1e18_per_ohm_m_s": {"600 K": 1.2e-05, "900 K": 0.0014}, "undoped_conductivity_over_relaxation_time_by_axis_1e18_per_ohm_m_s": {"best conducting": {"600 K": 1.3e-05, "900 K": 0.0016}, "second": {"600 K": 1.3e-05, "900 K": 0.0015}, "third": {"600 K": 9.5e-06, "900 K": 0.001}}, "undoped_carriers_of_each_sign_per_cm3": {"600 K": 99000000000000.0, "900 K": 1.2e+16}, "fermi_level_above_the_conduction_band_bottom_eV": {"300 K": [-0.05, 0.02, 0.16, 0.47], "600 K": [-0.16, -0.04, 0.13, 0.46], "900 K": [-0.3, -0.12, 0.09, 0.43]}, "conductivity_mass_in_electron_masses": {"300 K": [0.46, 0.47, 0.47, 0.61], "600 K": [0.47, 0.47, 0.48, 0.64], "900 K": [0.5, 0.5, 0.51, 0.7]}, "seebeck_mass_in_electron_masses": {"300 K": [0.46, 0.47, 0.57, 0.88], "600 K": [0.53, 0.54, 0.62, 0.89], "900 K": [0.62, 0.63, 0.69, 0.86]}, "highest_power_factor_over_relaxation_time_1e10_W_per_m_K2_s": {"300 K": 5.1, "600 K": 16, "900 K": 28}, "doping_at_that_power_factor_per_cm3": {"300 K": 5e+20, "600 K": 4e+20, "900 K": 4e+20}, "seebeck_coefficient_at_that_power_factor_microvolt_per_K": {"300 K": -45, "600 K": -83, "900 K": -118}, "with_a_coefficient_of_at_least_100_microvolt_per_K": {"highest_power_factor_over_relaxation_time_1e10_W_per_m_K2_s": {"300 K": 3.3, "600 K": 15}, "doping_at_that_power_factor_per_cm3": {"300 K": 5e+19, "600 K": 3e+20}, "seebeck_coefficient_at_that_power_factor_microvolt_per_K": {"300 K": -101, "600 K": -100}}, "gap_of_these_bands_eV": 1.28}, "structure": {"cell": {"a": 8.87, "b": 10.448, "c": 6.552, "beta": 129.08}, "sites": [["Ag", "4b", 0, 0.24, 0], ["Ba", "2a", 0.4491, 0, 0.4528], ["Si", "2a", -0.0065, 0, 0.5405], ["Te", "2a", 0.6488, 0, 0.1205], ["Te", "4b", 0.1441, 0.1975, 0.5181], ["S", "2a", 0.0182, 0, 0.8829]], "relaxed_in": "r²SCAN+rVV10", "starting_structure": "a calculated one from the Open Quantum Materials Database"}, "ground_state": {"method": "r²SCAN+rVV10", "program": "dft", "energy_above_hull_meV_per_atom": 59, "magnetic_order": "none"}, "notes_on_the_results": {"notes": ["The bands are r²SCAN's, corrected by a fit to HSE06's own levels at 42 k-points. Near the edges the fit misses a point that is left out of it by about 1 meV, on average.", "The bands have a gap of 1.28 eV, against a gap of 0.86 eV in r²SCAN with spin–orbit coupling.", "Within 0.3 eV of their bottom, the conduction bands have minima at the zone-boundary point k = (1, 0, −0.5) (one valley), at Γ (one valley, 0.12 eV higher) and at a point near k = (0.61, 0, −0.04) (2 valleys, 0.29 eV higher). Here k is in the reciprocal axes of the conventional cell. Valleys with a barrier of under 15 meV between them count as one. Where two bands cross, the interpolation can make the crossing look like a valley.", "The sums count the calculated bands' states within 1.2 eV of the band edges, with BoltzTraP2's limit on the Fermi function's argument (fd._FD_XMAX) set to 60. For the second set, our script finds the mean squared velocity at each energy in bins of 0.005 meV, on up to eight randomly shifted k-meshes.", "BoltzTraP2 interpolated the bands from 234 k-points that symmetry leaves distinct, and misses further points near the edges by about 1 meV. As a check, the sums were repeated with those further points in the interpolation, with other random shifts. That changes the given tables of Seebeck coefficients and conductivities by 2% or less, with a coefficient's size taken as at least 86 μV/K and at most 500.", "The undoped values hang on the gap, and the coefficient above all on the assumption that electrons and holes have the same relaxation time. At 600 and 900 K the two sets disagree even in its sign, so the bands alone don't settle it. At 600 and 900 K they hold only for a perfect crystal, since a real one's defects can outnumber so few carriers. At 300 K so few carriers cross the gap that they aren't given.", "The highest power factor is sought among the dopings of 10¹⁷ to 10²¹ per cm³ that give the coefficient the carriers' own sign, and leave the Fermi level within 0.5 eV of the gap. At 300 and 600 K its coefficient is under 100 μV/K in size, so the carriers' own conduction of heat would leave a poor thermoelectric."]}, "run_times": {"this_property": ["r²SCAN single point, 2 runs (8 atoms): 12 s (48 k-points) and 32 s (168 k-points) on 4 vCPUs (AMD EPYC).", "r²SCAN single point with band energies, 3 runs (8 atoms, 48 k-points): from 17 s (bands at 11 k-points) to 33 s (bands at 93 k-points) on 4 vCPUs (AMD EPYC), summing to 68 s.", "r²SCAN+SOC single point with band energies, 6 runs (8 atoms, 48 k-points): from 7 s (bands at 5 k-points) to 42 s (bands at 73 k-points) on 16 vCPUs, summing to 2.6 min.", "Gaussian-process model of a hybrid's correction to the bands, 3 runs: 1 s each on 4 vCPUs (AMD EPYC), summing to 3 s.", "HSE06+SOC single point with band energies, 2 runs (8 atoms, 16 k-points, light settings): 92 s (bands at 19 k-points) and 2.7 min (bands at 15 k-points) on 16 vCPUs.", "BoltzTraP2, band interpolation and Boltzmann transport, 2 runs (8 atoms, 8 bands): 12 s (234 irreducible k-points) and 16 s (262 irreducible k-points) on 4 vCPUs (AMD EPYC).", "BoltzTraP2, band interpolation and search for valleys (8 atoms, 8 bands, 234 irreducible k-points): 3 s on 4 vCPUs (AMD EPYC).", "Together these used 2.0 vCPU-hours."]}}